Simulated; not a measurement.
{"formula": "KTl2RuCl6", "space_group": "Pmmn", "property": "magnetic ordering temperature, exchange couplings and magnons", "method": {"name": "r²SCAN+rVV10 fit to collinear orders' energies, with a classical Monte Carlo", "program": "The DFT code and UppASD 6.0.2", "known_error": "On insulators in our tests, it came within a quarter of the measured ordering temperature for 8 of 17, and was mostly too high."}, "notes": ["These values belong to the calculated collinear order, which may well not be the real one, and another order would have others.", "The couplings are from the energies of collinear orders, with the relaxed crystal held. 13 runs were made, in cells of up to 40 atoms. The k-meshes have 18 to 36 points.", "The Curie–Weiss temperature is much rougher than an ordering temperature, and can have the wrong sign where couplings compete.", "With the same couplings, quantum spins S would have mean-field and Curie–Weiss temperatures (S + 1)/S times as large as these classical ones.", "The values leave out spin–orbit coupling.", "The remaining notes are on the crystal's structure and ground state.", "Without a U, the gap in r²SCAN+rVV10 of a compound with moments on an open d shell can be several times too narrow.", "The magnetic orders were compared without spin–orbit coupling, which is strong on Ru, and can change which is lowest.", "r²SCAN+rVV10 can choose the wrong magnetic order, or give one to a crystal that really has none."], "caution": "Some of these results are doubtful; see the notes after them.", "values": {"neel_temperature_K": null}, "structure": {"origin_choice": 2, "cell": {"a": 6.938, "b": 10.356, "c": 8.203}, "sites": [["K", "2a", 0.25, 0.25, 0.1858], ["Tl", "4e", 0.25, 0.0435, 0.6832], ["Ru", "2b", 0.25, 0.75, 0.3041], ["Cl", "4e", 0.25, 0.523, 0.306], ["Cl", "4f", 0.5093, 0.25, 0.8981], ["Cl", "4f", 0.509, 0.25, 0.49]], "relaxed_in": "r²SCAN+rVV10", "starting_structure": "a calculated one from the Alexandria database"}, "ground_state": {"method": "r²SCAN+rVV10", "program": "dft", "energy_above_hull_meV_per_atom": 52, "magnetic_order": "antiferromagnetic"}, "notes_on_the_results": {"notes": ["The fit is too poor for any of the figures below to be given as a value. Such a misfit comes from couplings of more than two spins, from orbitals that are filled differently in different orders, or from longer couplings than could be fitted.", "They are fitted to E = −Σ J e·e over pairs of unit vectors, so a positive J favours parallel spins. There are 4 couplings, out to 8.2 Å, which take in those of longer bonds. Of the couplings, 3 are too small to tell from none, and taken as none. The fit misses the energies by 9.5 meV per spin, where those energies span 38 meV per spin. The spins are Ru 1.0 μB, by the orders' net moments.", "The chief couplings in meV, each with the first atom's number of such neighbours and how their spins lie: Ru–Ru +2.61 (4 at 7.98 Å, half opposed).", "All of one atom's couplings add up to: Ru 0.00 meV. In such a sum each counts as positive where it favours this order. In the model, parallel spins lie 5.2 meV per spin below this order, with the structure held.", "Cooled in UppASD, the model ends in a spiral or canted state, 5.2 meV per spin below this order. In that state the Ru–Ru pairs at 7.98 Å that are opposed in this order have a mean cosine of +1.00. The gain is under twice what the fit misses its own energies by, so it doesn't show which state is really lower.", "In a classical Monte Carlo (UppASD) the cooled state orders at 17 K, against 40 K in mean field. That state isn't the collinear order that was calculated. In one direction its order has next to no stiffness, since its layers or chains are hardly coupled or since couplings cancel, and a lone layer or chain of such spins never quite orders. So the Monte Carlo's figure is only an estimate: the temperature at which the order spreads across the finite sample that was simulated, or across one of its layers. Whether and where the real crystal orders would depend on its anisotropy and on quantum fluctuations, which are left out. The Curie–Weiss temperature is +40 K for these classical spins.", "The remaining notes are on the crystal's structure and ground state.", "The ground state's band edges weren't searched for again with spin–orbit coupling, so its gap with that may be too wide."]}, "run_times": {"this_property": ["r²SCAN+rVV10 single point, 13 runs (spin-polarised): from 19 s (20 atoms, 36 k-points) to 47 s (40 atoms, 24 k-points) on 16 vCPUs (Intel Xeon), summing to 6.4 min.", "UppASD, classical Heisenberg Monte Carlo temperature scan with the model's ground state (4 spins and 8 couplings per cell, supercells of some thousands of spins): 61 s on 16 vCPUs (AMD EPYC).", "Together these used 2.0 vCPU-hours."]}}